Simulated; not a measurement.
{"formula": "MgZnSn2As4", "space_group": "I-4", "property": "shifts of the vibrations at Γ with pressure", "method": {"name": "harmonic modes at Γ, from force constants by displacements in r²SCAN+rVV10, in cells with 2% less and more volume, with the shape and atoms relaxed", "program": "The DFT code, with our own scripts for the modes and their slopes", "known_error": "In our tests on 14 insulators without moments, half of 62 measured slopes, all under 10 cm⁻¹ per GPa, were met within 0.4, and nine in ten within 1.1."}, "notes": ["A Grüneisen parameter is −d ln ν/d ln V, and a slope is that times the frequency over the bulk modulus, both at zero pressure and 0 K.", "In our tests, two codes' Grüneisen parameters differed by up to 0.15 for lines above 170 cm⁻¹, and mostly by up to 0.4 for those from 90 to 150, and none under 90 was compared. For a line near 90 cm⁻¹ that pressure softens fast, they were −5.9 and −4.4.", "Polar modes are taken at their transverse frequencies.", "The values leave out spin–orbit coupling."], "caution": "The crystal's structure or ground state is in some doubt; see the notes after the results.", "values": {"highest_mode_slope_cm-1_per_GPa": 8.4, "highest_mode_gruneisen_parameter": 1.62, "least_gruneisen_parameter_of_modes_from_50_cm-1": -2.1, "modes": [{"frequency_cm-1": 63, "symmetry": "E", "allowed_in": "Raman and infrared", "gruneisen_parameter": -2.1, "slope_cm-1_per_GPa": -2.2, "kinetic_energy_and_motion": "As 43%, Sn 35%, Zn 16%"}, {"frequency_cm-1": 78, "symmetry": "B", "allowed_in": "Raman and infrared", "gruneisen_parameter": -0.4, "slope_cm-1_per_GPa": -0.5, "kinetic_energy_and_motion": "Zn 36%, Sn 33%, As 30%"}, {"frequency_cm-1": 91, "symmetry": "E", "allowed_in": "Raman and infrared", "gruneisen_parameter": -0.4, "slope_cm-1_per_GPa": -0.6, "kinetic_energy_and_motion": "As 46%, Sn 32%, Zn 16%"}, {"frequency_cm-1": 94, "symmetry": "B", "allowed_in": "Raman and infrared", "gruneisen_parameter": -0.5, "slope_cm-1_per_GPa": -0.7, "kinetic_energy_and_motion": "As 46%, Sn 38%, Mg 16%"}, {"frequency_cm-1": 179, "symmetry": "A", "allowed_in": "Raman", "gruneisen_parameter": 1.37, "slope_cm-1_per_GPa": 4.1, "kinetic_energy_and_motion": "As 100%"}, {"frequency_cm-1": 180, "symmetry": "E", "allowed_in": "Raman and infrared", "gruneisen_parameter": 1.43, "slope_cm-1_per_GPa": 4.3, "kinetic_energy_and_motion": "Zn 41%, Sn 32%, As 18%; stretches Zn–As"}, {"frequency_cm-1": 182, "symmetry": "A", "allowed_in": "Raman", "gruneisen_parameter": 1.18, "slope_cm-1_per_GPa": 3.6, "kinetic_energy_and_motion": "As 100%"}, {"frequency_cm-1": 198, "symmetry": "A", "allowed_in": "Raman", "gruneisen_parameter": 1.23, "slope_cm-1_per_GPa": 4.1, "kinetic_energy_and_motion": "As 100%"}, {"frequency_cm-1": 199, "symmetry": "B", "allowed_in": "Raman and infrared", "gruneisen_parameter": 1.14, "slope_cm-1_per_GPa": 3.8, "kinetic_energy_and_motion": "Sn 48%, Zn 31%, As 17%"}, {"frequency_cm-1": 221, "symmetry": "E", "allowed_in": "Raman and infrared", "gruneisen_parameter": 1.55, "slope_cm-1_per_GPa": 5.7, "kinetic_energy_and_motion": "As 60%, Sn 28%"}, {"frequency_cm-1": 226, "symmetry": "E", "allowed_in": "Raman and infrared", "gruneisen_parameter": 1.37, "slope_cm-1_per_GPa": 5.2, "kinetic_energy_and_motion": "As 61%, Sn 35%"}, {"frequency_cm-1": 227, "symmetry": "B", "allowed_in": "Raman and infrared", "gruneisen_parameter": 1.49, "slope_cm-1_per_GPa": 5.7, "kinetic_energy_and_motion": "As 72%, Sn 20%"}, {"frequency_cm-1": 230, "symmetry": "B", "allowed_in": "Raman and infrared", "gruneisen_parameter": 1.4, "slope_cm-1_per_GPa": 5.4, "kinetic_energy_and_motion": "As 62%, Sn 23%"}, {"frequency_cm-1": 294, "symmetry": "E", "allowed_in": "Raman and infrared", "gruneisen_parameter": 1.62, "slope_cm-1_per_GPa": 8.0, "kinetic_energy_and_motion": "Mg 75%, As 24%; stretches Mg–As"}, {"frequency_cm-1": 311, "symmetry": "B", "allowed_in": "Raman and infrared", "gruneisen_parameter": 1.62, "slope_cm-1_per_GPa": 8.4, "kinetic_energy_and_motion": "Mg 75%, As 25%; stretches Mg–As"}], "bulk_modulus_GPa": 60, "percent_change_of_axes_for_1_percent_of_volume": {"a": 0.35, "c": 0.31}}, "structure": {"cell": {"a": 5.942, "c": 11.848}, "sites": [["Mg", "2a", 0, 0, 0], ["Zn", "2c", 0, 0.5, 0.25], ["Sn", "2b", 0, 0, 0.5], ["Sn", "2d", 0, 0.5, 0.75], ["As", "8g", 0.2376, 0.2593, 0.1288]], "relaxed_in": "r²SCAN+rVV10", "starting_structure": "a calculated one from the Open Quantum Materials Database"}, "ground_state": {"method": "r²SCAN+rVV10", "program": "dft", "energy_above_hull_meV_per_atom": 8, "magnetic_order": "none"}, "notes_on_the_results": {"notes": ["A separate calculation of its harmonic spectrum, by frozen waves, found no imaginary mode at its own wavevectors.", "The remaining notes are on the crystal's structure and ground state.", "At its size, the gap in r²SCAN+rVV10 is typically 20 to 40% too narrow, by our tests, and can be under half the real one."]}, "run_times": {"this_property": ["r²SCAN+rVV10 relaxation in a fixed cell, 5 runs (8 atoms, 200 k-points): from 6 s (1 step) to 12 s (3 steps) on 16 vCPUs (AMD EPYC), summing to 49 s.", "r²SCAN+rVV10 finite-difference Γ-point phonons with their ground state, 3 runs (8 atoms, 200 k-points): 94 s to 1.9 min each on 16 vCPUs (AMD EPYC), summing to 5.2 min.", "Together these used 95 vCPU-minutes."]}}